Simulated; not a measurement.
{"formula": "Au3Sn2Bi", "space_group": "P2_1/m", "property": "Mössbauer parameters", "of": {"nucleus": "197Au"}, "method": {"name": "r²SCAN", "program": "dft", "known_error": "Those of linear gold(I) were 11 to 38% too small, and those of square-planar gold(III) up to 1.9 mm/s off, most of all where the measured one is near zero."}, "notes": ["Spin–orbit coupling is left out, which can move the gradients at and beside Au, Sn and Bi. In our tests it moved some heavy elements' by next to nothing, and Bi's in Bi₂Se₃ by over half.", "The line was fitted to shifts from −1.47 to +2.45 mm/s, so one outside that range may be further off."], "caution": "Some of these results are doubtful; see the notes after them.", "values": {"sites": {"Au1": {"isomer_shift_mm_per_s": null, "quadrupole_splitting_mm_per_s": -0.44, "Vzz_1e21_V_per_m2": -3.83, "asymmetry": 0.7, "Vzz_axis": "along a"}, "Au2": {"isomer_shift_mm_per_s": null, "quadrupole_splitting_mm_per_s": -0.14}, "Au3": {"isomer_shift_mm_per_s": null, "quadrupole_splitting_mm_per_s": -0.43, "Vzz_1e21_V_per_m2": -4.02, "asymmetry": 0.23, "Vzz_axis": "towards a neighbouring Au"}}}, "structure": {"cell": {"a": 7.425, "b": 4.237, "c": 9.459, "beta": 105.64}, "sites": [["Au", "2e", 0.1395, 0.25, 0.1514], ["Au", "2e", 0.268, 0.25, 0.511], ["Au", "2e", 0.37, 0.25, 0.8313], ["Sn", "2e", 0.5127, 0.25, 0.3306], ["Sn", "2e", 0.7446, 0.25, 0.0078], ["Bi", "2e", 0.9632, 0.25, 0.6603]], "relaxed_in": "r²SCAN", "starting_structure": "a calculated one from the Alexandria database"}, "ground_state": {"method": "r²SCAN", "program": "dft", "energy_above_hull_meV_per_atom": 45, "magnetic_order": "none"}, "notes_on_the_results": {"notes": ["The parameters are for atoms at rest. Velocities are for the γ ray of 77.3 keV. The splitting has the sign of eQVzz, for the ground level's tabulated quadrupole moment Q of +547 mb (Stone, IAEA, INDC(NDS)-0833, 2021). A site's number counts its element's sites in the structure's order.", "At Au1 the isomer shift comes out as +4.11 mm/s.", "At Au1, a coarser mesh of k-points changes the quadrupole splitting by 0.09 mm/s.", "At Au2 the isomer shift comes out as +3.51 mm/s.", "At Au2, a coarser mesh of k-points changes the quadrupole splitting by 0.10 mm/s.", "So its gradient, in 10²¹ V/m², isn't given as a value: Vzz = −1.26 at 67° to its shortest bond (to Sn) and η = 0.65.", "At Au3 the isomer shift comes out as +3.87 mm/s.", "At Au3, a coarser mesh of k-points changes the quadrupole splitting by 0.07 mm/s.", "By Löwdin's projections in the DFT code, Au1's d orbitals hold 9.65 electrons, and dxy + dx²−y² − (dxz + dyz)/2 − dz² is +0.02, with z along the axis of Vzz; Au2's d orbitals hold 9.63 electrons, and dxy + dx²−y² − (dxz + dyz)/2 − dz² is 0.00, with z along the axis of Vzz; Au3's d orbitals hold 9.64 electrons, and dxy + dx²−y² − (dxz + dyz)/2 − dz² is −0.02, with z along the axis of Vzz. These counts move charge from anions to cations, so they compare only between sites with like neighbours, and to about 0.03 electron. A positive imbalance makes Vzz more positive, but uneven p orbitals, which aren't counted, often outweigh it.", "The isomer shift is against a source in Pt, from the density at the nucleus by a straight line that is fitted to the measured shifts of 12 sites. It misses those by nearly a fifth of their range, so the shift isn't given as a value."]}, "run_times": {"this_property": ["r²SCAN single point with electric field gradients (12 atoms, 672 k-points): 44 s on 16 vCPUs (Intel Xeon).", "r²SCAN single point with electric field gradients on a coarser k-mesh as a check (12 atoms, 320 k-points): 40 s on 4 vCPUs (Intel Xeon).", "r²SCAN single point (12 atoms, 320 k-points): 37 s on 16 vCPUs (Intel Xeon).", "Together these used 24 vCPU-minutes."]}}